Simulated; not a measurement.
{"formula": "Ga8As7P", "space_group": "F-43m", "property": "barrier to an ion's migration", "of": {"ion": "Ga", "charge": 3, "mechanism": "vacancy", "path": "the easiest"}, "method": {"name": "HSE06 in a supercell, on paths from nudged elastic bands in the learned potential PET-MAD", "program": "The DFT code, with UPET 0.3.1 and ASE 3.30 for the paths", "known_error": "In our tests on 21 barriers of charged defects in insulators, nearly all of them vacancies, HSE06 missed the measured one by 0.16 eV on average and was too low in 17, where r²SCAN missed by 0.13 eV; none of those had a charge of over 2, for which supercells err more."}, "notes": ["The barrier is the least energy, above the lowest form of one isolated vacancy, at which the hops that were found join into an endless path. The energy to make the vacancy, its binding to other defects, and zero-point motion are left out.", "The potential's own values and the size corrections come from structures that the learned potential PET-MAD relaxed and DFT didn't. The potential was trained on r²SCAN, and has no notion of charge.", "Each energy has its own size correction, for the strain between the defect and its periodic copies, which the potential finds in a cell of 256 atoms. By a sum over point charges, the charge's interaction with its copies makes the barrier too high by about 1.3 eV divided by the static permittivity, which wasn't calculated.", "HSE06 samples the supercell's whole zone with one special k-point.", "The limiting hop is that of DFT's path, and needn't be the one that sets the potential's own barrier.", "An element's sites are numbered in the order in which the structure lists them.", "Fixed settings of the search for hops, unless a run says otherwise: BFGS relaxes the defect's forms to 0.015 eV/Å or for 150 steps, whichever comes first. A band starts with 5 to 9 images between its ends, and has springs of 1 eV/Å² and the improved tangent. FIRE moves it to 0.3 eV/Å or for 25 steps, and then, with its top image climbing and looser limits for the others, to 0.04 eV/Å or for 80 steps. A band that passes a resting place is split there. A top image that hasn't settled is then moved on its own, by BFGS. A hop is given up if its ends relax to other places, if over 0.12 eV/Å is left on its top image, or if an atom jumps over 2.2 Å between images. In a larger cell BFGS relaxes each form and saddle to 0.01 eV/Å or for 110 steps, with a saddle kept from moving along its band. Any band still running 120 minutes into the search is stopped, and so is any relaxation at 180 minutes.", "Fixed settings of DFT's correction of a hop: it takes up to 10 quasi-Newton steps, which start from the potential's force constants and move no atom over 0.2 Å. They end once the next is predicted to change the energy by under 0.02 eV, or 0.06 after the last that is allowed, and that change is added. A saddle whose first forces reach 0.15 eV/Å (rms) is also tested by a step off it, if any step is left. HSE06 takes its own such steps after the semilocal functional's, from that one's geometry and force constants wherever it has settled the cell.", "The remaining notes are on the crystal's structure and ground state.", "The gap in r²SCAN is typically 20 to 30% too narrow, by our tests."], "caution": "Some of these results are doubtful; see the notes after them.", "values": {"barrier_eV": 2.11, "path_crosses_the_crystal": "in all three directions", "hops_calculated_in_DFT": [{"between": "Ga2 and Ga2", "length_Å": 3.91, "direction": "along ⟨110⟩", "saddle_above_the_lowest_form_eV": 1.96}, {"between": "Ga1 and Ga1", "length_Å": 3.98, "direction": "along ⟨110⟩", "saddle_above_the_lowest_form_eV": 2.07}, {"between": "Ga2 and Ga2", "length_Å": 4.06, "direction": "along ⟨110⟩", "saddle_above_the_lowest_form_eV": 2.11}, {"between": "Ga1 and Ga2", "length_Å": 3.99, "direction": "along ⟨110⟩", "saddle_above_the_lowest_form_eV": 2.16}, {"between": "Ga1 and Ga1", "length_Å": 3.99, "direction": "along ⟨110⟩", "saddle_above_the_lowest_form_eV": 2.17}], "energy_above_the_lowest_form_eV": {"Ga1": 0.0, "Ga2": 0.0}, "neighbours_of_the_moving_ion": {"at_the_limiting_saddle": "3 As at 2.35 to 2.66 Å, 2 more As at 2.86 Å and 2 Ga at 3.24 to 3.28 Å", "nearest_other_atom_there": "As at 3.67 Å", "nearest_As_there_had_they_not_moved": "2.00 to 2.85 Å", "nearest_As_when_it_is_on_its_lattice_site": "3 at 2.46 Å"}, "size_correction_in_the_barrier_eV": 0.01, "by_the_learned_potential_alone": {"barrier_eV": 1.8, "energies_along_the_limiting_hop_without_size_correction_eV": [0.08, 0.37, 1.18, 1.61, 1.81, 1.89, 1.53, 0.62, 0.08], "limiting_hop_bows_by_Å": 0.8}}, "structure": {"cell": {"a": 11.278}, "sites": [["Ga", "16e", 0.1251, 0.1251, 0.1251], ["Ga", "16e", 0.6227, 0.6227, 0.6227], ["As", "4a", 0, 0, 0], ["As", "24g", -0.0001, 0.25, 0.25], ["P", "4b", 0.5, 0.5, 0.5]], "relaxed_in": "r²SCAN", "starting_structure": "an ordered model of a disordered alloy, made by putting other elements into a structure from the Materials Project or the Crystallography Open Database and relaxing it with the learned potential PET-OMat"}, "ground_state": {"method": "r²SCAN", "program": "dft", "energy_above_hull_meV_per_atom": 3, "magnetic_order": "none"}, "notes_on_the_results": {"notes": ["The supercell has 64 atoms and repeats every 11.3 Å, with the crystal's lattice held. The vacancy is made by removing Ga³⁺, against a uniform background charge, so no polaron goes with it. A real vacancy may take a lower charge than that. The lattice is r²SCAN's, and HSE06's own could give another barrier. The potential has no notion of charge, so its own energies may be those of another charge.", "As the potential relaxes it, without DFT, the vacancy is lowest at Ga1. It is 0.05 eV higher at Ga2.", "For comparison, r²SCAN by the DFT code puts the limiting saddle 2.09 eV above the same form of the vacancy, with the same correction for the cell's size, where HSE06 has 2.11.", "On the vacancy and the saddle as r²SCAN had relaxed them, HSE06 found forces of 0.06 and 0.07 eV/Å (rms), so small that the gain from relaxing was only estimated.", "In the supercell the potential has 1.77 eV for the saddle that limits its own easiest path, and on the same structures, with no atom moved, a second potential, PET-OMat, has 1.68 eV.", "The search follows a limited number of forms and hops, and can miss a lower path. Of 7 candidate hops, 5 were followed to a saddle."]}, "run_times": {"this_property": ["HSE06 single point, 10 runs: from 23 s (16 atoms, 16 k-points) to 86 s (63 atoms, 1 k-point, charged cell) on 16 vCPUs (AMD EPYC), summing to 12 min.", "r²SCAN single point, 40 runs: from 7 s (16 atoms, 16 k-points) to 47 s (63 atoms, 1 k-point, charged cell) on 4 vCPUs (AMD EPYC), summing to 24 min.", "The learned potential PET-MAD, relaxations and nudged elastic bands for a vacancy's hops (63 atoms, at least 5 paths, minima and saddles relaxed again with 255 atoms): 2.4 min on 16 vCPUs (Intel Xeon).", "The learned potential PET-MAD, finite-difference Hessian to precondition DFT's steps, 7 runs (63 atoms): 35 to 50 s each on 4 vCPUs, summing to 5.0 min.", "Together these used 5.7 vCPU-hours."]}}